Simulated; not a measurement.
{"formula": "DyRu2Zn20", "space_group": "Fd-3m", "property": "Bader charges", "method": {"name": "r²SCAN, with Bader's analysis of the density", "program": "our DFT code", "known_error": "In our tests on ten compounds of lanthanides with 4f in the core, our DFT code's charge on the lanthanide was 0.03 to 0.08 e higher than VASP's, and no other element's differed by more."}, "notes": ["Sites are numbered by element in the order of the structure's list, and are given only where an element's atoms differ by 0.05 e or more.", "A Bader charge is not an oxidation state: in a salt it's usually smaller, and in an alloy it also counts how the atoms share the space.", "Our own script averages the atoms' charges, and gives any maximum of the density on a bond between two like atoms of a non-metal or metalloid to those atoms.", "Electrons between the atoms, as in an electride, count as an atom's unless the density has a maximum there.", "The remaining notes are on the crystal's structure and ground state.", "Dy is calculated as trivalent, with its 4f electrons held in the core, so their moment and levels are left out. Its PAW file is pslibrary's, regenerated with an added f projector that was set by agreement with VASP."], "values": {"mean_charges_e": {"Dy": 1.44, "Ru": -0.82, "Zn": 0.01}, "charges_of_unlike_sites_e": {"Zn1": -0.15, "Zn2": 0.13, "Zn3": -0.02}, "mean_basin_volumes_Å3": {"Dy": 16.6, "Ru": 17.1, "Zn": 14.8}}, "structure": {"origin_choice": 2, "cell": {"a": 14.054}, "sites": [["Dy", "8a", 0.125, 0.125, 0.125], ["Ru", "16d", 0.5, 0.5, 0.5], ["Zn", "16c", 0, 0, 0], ["Zn", "48f", 0.4881, 0.125, 0.125], ["Zn", "96g", 0.0593, 0.0593, 0.325]], "relaxed_in": "r²SCAN", "starting_structure": "a calculated one from the Materials Project"}, "ground_state": {"method": "r²SCAN", "program": "our DFT code", "energy_above_hull_meV_per_atom": 7, "magnetic_order_without_4f_moments": "none"}, "run_times": {"this_property": ["Our DFT code, r²SCAN single point with Bader charges (46 atoms, 5×5×5 k-mesh): 1.8 min on 16 vCPUs (Intel Xeon)."]}}